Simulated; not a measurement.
{"formula": "Nb(S2)(P2S6)", "space_group": "Cmce", "property": "one free layer's structure and bands, and the energy to peel it off the crystal", "method": {"name": "r²SCAN+rVV10, with HSE06 for the gap that is marked so", "program": "dft", "known_error": "In our tests its exfoliation energies lay within the wide scatter of measurements for three crystals and 35% under the one measurement for a fourth, the gaps of 11 monolayers were on average a fifth narrower than tunnelling spectra give on a substrate (which itself narrows them), and the ionisation energies of three dichalcogenides were within 0.15 eV of the usual values on a substrate, so that with the narrow gaps their affinities came out 0.4 to 0.6 eV too large, while wide-gap BN's ionisation energy was 1.5 eV too small. Those tests were all without HSE06."}, "notes": ["Here k is in the reciprocal vectors of the layer's cell.", "The layer's values leave out spin–orbit coupling.", "The shortest contact between the crystal's layers is S–S.", "The layer was relaxed with about 14 Å of vacuum between its images, keeping its symmetry, and wasn't tested for distortions or unstable vibrations. Its cell is converged to about 0.3% by its stress, with any steps made between relaxations in fixed cells.", "The space group and the ground state are the bulk crystal's, as are the sizes of the errors in the later notes, though their warnings about the method hold for the layer too.", "The remaining notes are on the crystal's structure and ground state.", "A real form can lie above another if it is made at high pressure or temperature. DFT can also misrank two forms, as r²SCAN puts rutile above anatase, and hcp Co above bcc.", "The gap in r²SCAN+rVV10 is typically 20 to 30% too narrow, by our tests."], "caution": "Some of these results are doubtful; see the notes after them.", "structure": {"free_layer": {"layer_group_in_its_standard_setting": "c2/m11", "cell": {"a": 11.387, "b": 11.653, "gamma": 119.25}, "columns": ["element", "x", "y", "height_Å"], "atoms": [["Nb", 0.0703, 0.1405, 0.0], ["Nb", 0.9297, 0.8595, 0.0], ["P", 0.6233, 0.6237, -0.166], ["P", 0.9996, 0.3763, -0.166], ["P", 0.0004, 0.6237, 0.166], ["P", 0.3767, 0.3763, 0.166], ["S", 0.0178, 0.0, -2.047], ["S", 0.0895, 0.3315, -1.616], ["S", 0.7581, 0.6685, -1.616], ["S", 0.8563, 0.0, -1.221], ["S", 0.0843, 0.7751, -1.097], ["S", 0.3092, 0.2249, -1.097], ["S", 0.426, 0.5568, -0.841], ["S", 0.8692, 0.4432, -0.841], ["S", 0.1308, 0.5568, 0.841], ["S", 0.574, 0.4432, 0.841], ["S", 0.6908, 0.7751, 1.097], ["S", 0.9157, 0.2249, 1.097], ["S", 0.1436, 0.0, 1.221], ["S", 0.2419, 0.3315, 1.616], ["S", 0.9105, 0.6685, 1.616], ["S", 0.9822, 0.0, 2.047]], "relaxed_in": "r²SCAN+rVV10"}, "bulk_crystal": {"cell": {"a": 20.206, "b": 11.619, "c": 9.576}, "sites": [["Nb", "8d", 0.0705, 0, 0], ["P", "16g", 0.1889, 0.1862, 0.0162], ["S", "8f", 0, 0.014, 0.7845], ["S", "8f", 0, 0.143, 0.1253], ["S", "16g", 0.113, 0.1896, 0.8822], ["S", "16g", 0.1668, 0.0754, 0.1673], ["S", "16g", 0.2178, 0.1476, 0.5778]], "relaxed_in": "r²SCAN+rVV10", "starting_structure": "a measured one from the Crystallography Open Database"}}, "values": {"exfoliation_energy_meV_per_Å2": 10.5, "exfoliation_energy_meV_per_atom": 56, "layer_band_gap_eV": 1.66, "layer_gap_is_direct": null, "layer_least_direct_gap_eV": 1.71, "layer_least_direct_gap_at": "Γ", "layer_band_gap_hse06_eV": 2.35, "layer_ionisation_energy_eV": 5.63, "layer_electron_affinity_eV": 3.97, "layer_magnetic_order": "none", "layer_thickness_between_outermost_nuclei_Å": 4.09, "layer_strain_when_freed_percent": {"least": -2.0, "greatest": 0.6}, "layer_spacing_in_the_crystal_Å": 4.79, "shortest_contact_between_layers_Å": 3.55}, "ground_state": {"method": "r²SCAN+rVV10", "program": "dft", "energy_above_hull_meV_per_atom": 10, "magnetic_order": "none"}, "notes_on_the_results": {"notes": ["The layer's gap comes out indirect, with its valence top at Γ and its conduction bottom at k = (0, 0.5), but by under 0.1 eV, too little for the method to settle.", "In HSE06, by the DFT code, at the same positions and without spin–orbit coupling, the layer's gap is 2.35 eV, direct or nearly so. The crystal's gap in HSE06 is 2.25 eV.", "The remaining notes are on the crystal's structure and ground state.", "The crystal lies 10 meV per atom above another structure of this formula, a measured one (COD 1536801) in space group P-4n2."]}, "run_times": {"this_property": ["r²SCAN+rVV10 single point, 10 runs (44 atoms, 12 k-points): 10 to 19 s each on 16 vCPUs (AMD EPYC), summing to 2.2 min.", "r²SCAN+rVV10 single point, 2 runs (22 atoms, 4 k-points, cell with vacuum): 22 to 23 s each on 4 vCPUs (AMD EPYC).", "r²SCAN+rVV10 relaxation in a fixed cell, 4 runs (22 atoms, 4 k-points, cell with vacuum): from 15 s (7 steps) to 17 s (6 steps) on 16 vCPUs (AMD EPYC), summing to 64 s.", "r²SCAN+rVV10 single point with band energies, 2 runs (22 atoms, 4 k-points, cell with vacuum): 30 s (bands at 42 k-points) and 32 s (bands at 30 k-points) on 16 vCPUs (AMD EPYC).", "HSE06 single point with band energies, 2 runs: 30 s (22 atoms, 3 k-points, bands at 2 k-points, cell with vacuum) and 33 s (44 atoms, 6 k-points, bands at 3 k-points) on 32 vCPUs (AMD EPYC).", "Together these used 1.8 vCPU-hours."]}}